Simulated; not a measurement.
{"formula": "Ti3Mn2Rh", "space_group": "P4/mmm", "property": "Bader charges", "method": {"name": "r²SCAN, with Bader's analysis of the density", "program": "our DFT code", "known_error": "In our tests on over 100 crystals, our DFT code's and VASP's mean charges of an element differed by 0.01 e in the median, and by about 0.3 e at most, in perchlorates, where our DFT code's match a calculation with all the electrons."}, "notes": ["Sites are numbered by element in the order of the structure's list, and are given only where an element's atoms differ by 0.05 e or more.", "A Bader charge is not an oxidation state: in a salt it's usually smaller, and in an alloy it also counts how the atoms share the space.", "Our own script averages the atoms' charges, and gives any maximum of the density on a bond between two like atoms of a non-metal or metalloid to those atoms.", "Electrons between the atoms, as in an electride, count as an atom's unless the density has a maximum there.", "The remaining notes are on the crystal's structure and ground state.", "r²SCAN can give a metal moments that are too large, or that the real one lacks, and can choose the wrong order."], "values": {"mean_charges_e": {"Ti": 1.25, "Mn": -1.14, "Rh": -1.46}, "charges_of_unlike_sites_e": {"Ti1": 1.19, "Ti2": 1.27}, "mean_basin_volumes_Å3": {"Ti": 9.8, "Mn": 16.4, "Rh": 19.8}}, "structure": {"cell": {"a": 3.006, "c": 9.074}, "sites": [["Ti", "1a", 0, 0, 0], ["Ti", "2g", 0, 0, 0.3214], ["Mn", "2h", 0.5, 0.5, 0.166], ["Rh", "1d", 0.5, 0.5, 0.5]], "relaxed_in": "r²SCAN", "starting_structure": "a calculated one from the Open Quantum Materials Database"}, "ground_state": {"method": "r²SCAN", "program": "our DFT code", "energy_above_hull_meV_per_atom": 11, "magnetic_order": "ferrimagnetic"}, "run_times": {"this_property": ["Our DFT code, r²SCAN single point with Bader charges (6 atoms, 1,024 k-points, spin-polarised): 91 s on 4 vCPUs (AMD EPYC)."]}}